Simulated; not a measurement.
{"series": "Responses to fields and strains: ZrO2 with n Mg on cation sites and 2n Nb on cation sites, in a cell of 32 formula units, stress-free", "what_changes": "the number n", "about": "These values are gathered from the members' own records, and the series may have further members that aren't given here. A pair of members is compared in the methods that have both. The methods disagree on it if two put it in opposite orders, each by more than any stated margin, and it's otherwise too close to tell if one is within that margin. Signs are counted likewise. A percentage is null where the mean size is within the margin. Agreement between methods doesn't show that they're right.", "quantities": [{"quantity": "the polar phase's mean static permittivity", "methods_and_checks": ["DFT, for one domain at 0 K, from structures that the learned potential PET-MAD proposed. Each functional has its own relaxations. Against measurements, the static permittivity of stress-free cells in r²SCAN+rVV10 had errors of −31 to +145% (8 values) in HfO2 and its alloys and −11 to +27% (6 values) in ZrO2 and its alloys."], "members": [{"member": "n = 0 (Zr32O64)", "r²SCAN+rVV10": 25.0, "r²SCAN": 25.8, "PBEsol": 26.4, "LDA": 24.5, "HSE06": 24.8}, {"member": "n = 1 (Zr29Nb2MgO64)", "r²SCAN+rVV10": 25.9, "r²SCAN": 26.8, "PBEsol": 27.2, "LDA": 25.3, "HSE06": 25.9}, {"member": "n = 2 (Zr26Nb4Mg2O64)", "r²SCAN+rVV10": 27.1, "r²SCAN": 28.3, "PBEsol": 28.3, "LDA": 26.3, "HSE06": 27.5}], "agreement": {"margin": 0.3, "all methods": {"on_each_member's_sign": {"agree": 3, "disagree": 0}, "on_each_pair's_order": {"agree": 3, "disagree": 0}}, "r²SCAN against r²SCAN+rVV10": {"on_each_member's_sign": {"agree": 3, "disagree": 0}, "on_each_pair's_order": {"agree": 3, "disagree": 0}, "mean_difference": 0.967, "mean_absolute_difference_as_percent_of_the_mean_size": 3.7, "mean_absolute_difference_in_changes_between_members_as_percent_of_their_mean_size": 19.0}, "PBEsol against r²SCAN+rVV10": {"on_each_member's_sign": {"agree": 3, "disagree": 0}, "on_each_pair's_order": {"agree": 3, "disagree": 0}, "mean_difference": 1.3, "mean_absolute_difference_as_percent_of_the_mean_size": 5.0, "mean_absolute_difference_in_changes_between_members_as_percent_of_their_mean_size": 9.5}, "LDA against r²SCAN+rVV10": {"on_each_member's_sign": {"agree": 3, "disagree": 0}, "on_each_pair's_order": {"agree": 3, "disagree": 0}, "mean_difference": -0.633, "mean_absolute_difference_as_percent_of_the_mean_size": 2.4, "mean_absolute_difference_in_changes_between_members_as_percent_of_their_mean_size": 14.3}, "HSE06 against r²SCAN+rVV10": {"on_each_member's_sign": {"agree": 3, "disagree": 0}, "on_each_pair's_order": {"agree": 3, "disagree": 0}, "mean_difference": 0.0667, "mean_absolute_difference_as_percent_of_the_mean_size": 0.8, "mean_absolute_difference_in_changes_between_members_as_percent_of_their_mean_size": 28.6}}}, {"quantity": "the polar phase's e33, in C/m²", "methods_and_checks": ["DFT, for one domain at 0 K, from structures that the learned potential PET-MAD proposed. Each functional has its own relaxations. Signs are for an axis along the polarisation, as counted from the fluorite structure. This quantity wasn't checked against measurements in HfO2 or ZrO2."], "members": [{"member": "n = 0 (Zr32O64)", "r²SCAN+rVV10": -1.66, "r²SCAN": -1.48, "PBEsol": -1.56, "LDA": -1.78, "HSE06": -1.41}, {"member": "n = 1 (Zr29Nb2MgO64)", "r²SCAN+rVV10": -1.71, "r²SCAN": -1.57, "PBEsol": -1.59, "LDA": -1.8, "HSE06": -1.51}, {"member": "n = 2 (Zr26Nb4Mg2O64)", "r²SCAN+rVV10": -1.78, "r²SCAN": -1.7, "PBEsol": -1.63, "LDA": -1.82, "HSE06": -1.66}], "agreement": {"margin": 0.015, "all methods": {"on_each_member's_sign": {"agree": 3, "disagree": 0}, "on_each_pair's_order": {"agree": 3, "disagree": 0}}, "r²SCAN against r²SCAN+rVV10": {"on_each_member's_sign": {"agree": 3, "disagree": 0}, "on_each_pair's_order": {"agree": 3, "disagree": 0}, "mean_difference": 0.133, "mean_absolute_difference_as_percent_of_the_mean_size": 7.8, "mean_absolute_difference_in_changes_between_members_as_percent_of_their_mean_size": 83.3}, "PBEsol against r²SCAN+rVV10": {"on_each_member's_sign": {"agree": 3, "disagree": 0}, "on_each_pair's_order": {"agree": 3, "disagree": 0}, "mean_difference": 0.123, "mean_absolute_difference_as_percent_of_the_mean_size": 7.2, "mean_absolute_difference_in_changes_between_members_as_percent_of_their_mean_size": 41.7}, "LDA against r²SCAN+rVV10": {"on_each_member's_sign": {"agree": 3, "disagree": 0}, "on_each_pair's_order": {"agree": 3, "disagree": 0}, "mean_difference": -0.0833, "mean_absolute_difference_as_percent_of_the_mean_size": 4.9, "mean_absolute_difference_in_changes_between_members_as_percent_of_their_mean_size": 66.7}, "HSE06 against r²SCAN+rVV10": {"on_each_member's_sign": {"agree": 3, "disagree": 0}, "on_each_pair's_order": {"agree": 3, "disagree": 0}, "mean_difference": 0.19, "mean_absolute_difference_as_percent_of_the_mean_size": 11.1, "mean_absolute_difference_in_changes_between_members_as_percent_of_their_mean_size": 108.3}}}, {"quantity": "the polar phase's d33 with its plane clamped, in pm/V", "methods_and_checks": ["DFT, for one domain at 0 K, from structures that the learned potential PET-MAD proposed. Each functional has its own relaxations. Signs are for an axis along the polarisation, as counted from the fluorite structure. This quantity wasn't checked against measurements in HfO2 or ZrO2."], "members": [{"member": "n = 0 (Zr32O64)", "r²SCAN+rVV10": -4.43, "r²SCAN": -3.9, "PBEsol": -4.29, "LDA": -4.76, "HSE06": -3.56}, {"member": "n = 1 (Zr29Nb2MgO64)", "r²SCAN+rVV10": -4.65, "r²SCAN": -4.22, "PBEsol": -4.46, "LDA": -4.9, "HSE06": -3.9}, {"member": "n = 2 (Zr26Nb4Mg2O64)", "r²SCAN+rVV10": -4.91, "r²SCAN": -4.66, "PBEsol": -4.64, "LDA": -5.03, "HSE06": -4.41}], "agreement": {"margin": 0.05, "all methods": {"on_each_member's_sign": {"agree": 3, "disagree": 0}, "on_each_pair's_order": {"agree": 3, "disagree": 0}}, "r²SCAN against r²SCAN+rVV10": {"on_each_member's_sign": {"agree": 3, "disagree": 0}, "on_each_pair's_order": {"agree": 3, "disagree": 0}, "mean_difference": 0.403, "mean_absolute_difference_as_percent_of_the_mean_size": 8.6, "mean_absolute_difference_in_changes_between_members_as_percent_of_their_mean_size": 58.3}, "PBEsol against r²SCAN+rVV10": {"on_each_member's_sign": {"agree": 3, "disagree": 0}, "on_each_pair's_order": {"agree": 3, "disagree": 0}, "mean_difference": 0.2, "mean_absolute_difference_as_percent_of_the_mean_size": 4.3, "mean_absolute_difference_in_changes_between_members_as_percent_of_their_mean_size": 27.1}, "LDA against r²SCAN+rVV10": {"on_each_member's_sign": {"agree": 3, "disagree": 0}, "on_each_pair's_order": {"agree": 3, "disagree": 0}, "mean_difference": -0.233, "mean_absolute_difference_as_percent_of_the_mean_size": 5.0, "mean_absolute_difference_in_changes_between_members_as_percent_of_their_mean_size": 43.7}, "HSE06 against r²SCAN+rVV10": {"on_each_member's_sign": {"agree": 3, "disagree": 0}, "on_each_pair's_order": {"agree": 3, "disagree": 0}, "mean_difference": 0.707, "mean_absolute_difference_as_percent_of_the_mean_size": 15.2, "mean_absolute_difference_in_changes_between_members_as_percent_of_their_mean_size": 77.1}}}, {"quantity": "the tetragonal phase's mean static permittivity", "methods_and_checks": ["DFT, for one domain at 0 K, from structures that the learned potential PET-MAD proposed. Each functional has its own relaxations. Against measurements, the static permittivity of stress-free cells in r²SCAN+rVV10 had errors of −31 to +145% (8 values) in HfO2 and its alloys and −11 to +27% (6 values) in ZrO2 and its alloys."], "members": [{"member": "n = 0 (Zr32O64)", "r²SCAN+rVV10": 48.7, "r²SCAN": 56.8, "PBEsol": 51.5, "LDA": 40.2, "HSE06": 52.3}, {"member": "n = 1 (Zr29Nb2MgO64)", "r²SCAN+rVV10": 51.7, "r²SCAN": 60.2, "PBEsol": 55.2, "LDA": 41.4, "HSE06": 56.8}, {"member": "n = 2 (Zr26Nb4Mg2O64)", "note": "In HSE06 the tetragonal cell has distorted with the cell's own period, and only 42% of the Hf and Zr that could have eight bonds keep them. That can halve its permittivity. The other methods are in a less distorted form.", "r²SCAN+rVV10": 54.6, "r²SCAN": 63.9, "PBEsol": 55.6, "LDA": 48.2, "HSE06": 46.4}], "agreement": {"margin": 0.5, "all methods": {"on_each_member's_sign": {"agree": 3, "disagree": 0}, "on_each_pair's_order": {"agree": 1, "disagree": 2}}, "r²SCAN against r²SCAN+rVV10": {"on_each_member's_sign": {"agree": 3, "disagree": 0}, "on_each_pair's_order": {"agree": 3, "disagree": 0}, "mean_difference": 8.63, "mean_absolute_difference_as_percent_of_the_mean_size": 16.7, "mean_absolute_difference_in_changes_between_members_as_percent_of_their_mean_size": 20.3}, "PBEsol against r²SCAN+rVV10": {"on_each_member's_sign": {"agree": 3, "disagree": 0}, "on_each_pair's_order": {"agree": 2, "disagree": 0, "too_close_to_tell": 1}, "mean_difference": 2.43, "mean_absolute_difference_as_percent_of_the_mean_size": 4.7, "mean_absolute_difference_in_changes_between_members_as_percent_of_their_mean_size": 42.4}, "LDA against r²SCAN+rVV10": {"on_each_member's_sign": {"agree": 3, "disagree": 0}, "on_each_pair's_order": {"agree": 3, "disagree": 0}, "mean_difference": -8.4, "mean_absolute_difference_as_percent_of_the_mean_size": 16.3, "mean_absolute_difference_in_changes_between_members_as_percent_of_their_mean_size": 66.1}, "HSE06 against r²SCAN+rVV10": {"on_each_member's_sign": {"agree": 3, "disagree": 0}, "on_each_pair's_order": {"agree": 1, "disagree": 2}, "mean_difference": 0.167, "mean_absolute_difference_as_percent_of_the_mean_size": 10.9, "mean_absolute_difference_in_changes_between_members_as_percent_of_their_mean_size": 225.4}}}, {"quantity": "the monoclinic phase's mean static permittivity", "methods_and_checks": ["DFT, for one domain at 0 K, from structures that the learned potential PET-MAD proposed. Each functional has its own relaxations. Against measurements, the static permittivity of stress-free cells in r²SCAN+rVV10 had errors of −31 to +145% (8 values) in HfO2 and its alloys and −11 to +27% (6 values) in ZrO2 and its alloys."], "members": [{"member": "n = 0 (Zr32O64)", "r²SCAN+rVV10": 19.8, "r²SCAN": 20.1, "PBEsol": 20.6, "LDA": 19.5, "HSE06": 19.2}, {"member": "n = 1 (Zr29Nb2MgO64)", "r²SCAN+rVV10": 20.7, "r²SCAN": 21.0, "PBEsol": 21.5, "LDA": 20.3, "HSE06": 20.2}, {"member": "n = 2 (Zr26Nb4Mg2O64)", "r²SCAN+rVV10": 21.0, "r²SCAN": 21.4, "PBEsol": 21.9, "LDA": 20.6, "HSE06": 20.7}], "agreement": {"margin": 0.2, "all methods": {"on_each_member's_sign": {"agree": 3, "disagree": 0}, "on_each_pair's_order": {"agree": 3, "disagree": 0}}, "r²SCAN against r²SCAN+rVV10": {"on_each_member's_sign": {"agree": 3, "disagree": 0}, "on_each_pair's_order": {"agree": 3, "disagree": 0}, "mean_difference": 0.333, "mean_absolute_difference_as_percent_of_the_mean_size": 1.6, "mean_absolute_difference_in_changes_between_members_as_percent_of_their_mean_size": 8.3}, "PBEsol against r²SCAN+rVV10": {"on_each_member's_sign": {"agree": 3, "disagree": 0}, "on_each_pair's_order": {"agree": 3, "disagree": 0}, "mean_difference": 0.833, "mean_absolute_difference_as_percent_of_the_mean_size": 4.1, "mean_absolute_difference_in_changes_between_members_as_percent_of_their_mean_size": 8.3}, "LDA against r²SCAN+rVV10": {"on_each_member's_sign": {"agree": 3, "disagree": 0}, "on_each_pair's_order": {"agree": 3, "disagree": 0}, "mean_difference": -0.367, "mean_absolute_difference_as_percent_of_the_mean_size": 1.8, "mean_absolute_difference_in_changes_between_members_as_percent_of_their_mean_size": 8.3}, "HSE06 against r²SCAN+rVV10": {"on_each_member's_sign": {"agree": 3, "disagree": 0}, "on_each_pair's_order": {"agree": 3, "disagree": 0}, "mean_difference": -0.467, "mean_absolute_difference_as_percent_of_the_mean_size": 2.3, "mean_absolute_difference_in_changes_between_members_as_percent_of_their_mean_size": 25.0}}}]}